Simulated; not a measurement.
{"formula": "Zr2AsS2", "space_group": "R-3m", "property": "orbital make-up of the electronic states", "method": {"name": "r²SCAN+rVV10, with Löwdin's projections of the states", "program": "our DFT code", "known_error": "In our tests on 61 crystals, our DFT code and VASP agreed within 0.05 eV on a centre and 1 point on a share nine times in ten, but another choice of orbitals often changes a share by 10 to 60% of itself, and typically moves a centre by 0.1 eV, or by 0.3 for an early metal's d and 0.7 for a metal's p."}, "notes": ["Our DFT code projects the states on free atoms' orbitals, made orthogonal by Löwdin's method, and our own script averages over energy, so counts and shares are approximate.", "A shell's centre is the mean energy of the middle 80% of its filled states, over all its element's atoms, and its marks are the means around their 10% and 90% points. Its count includes its share of the bonds, so a formally empty shell has one too.", "Energies are from the Fermi level, and states are counted down to −17 eV. A shell may have gaps between its marks, so its centre is a mean and needn't be a level. Weight in a distant band can pull a mark far out, and the centre too.", "Densities of states are of both spins, and are converged to about 5%, except beside narrow peaks and in dips. Those at the Fermi level are averaged over about 0.1 eV, so beside a steep edge they take in its tail.", "The rest of the states lies in shells that aren't named, such as most elements' outer s, or in no orbital, as between the atoms. Most metals' empty p shells aren't projected on, so their neighbours' counts and shares take in part of that weight."], "structure": {"cell": {"a": 3.733, "c": 27.132}, "sites": [["Zr", "6c", 0, 0, 0.3942], ["As", "3a", 0, 0, 0], ["S", "6c", 0, 0, 0.2208]], "relaxed_in": "r²SCAN+rVV10", "starting_structure": "a calculated one from the Alexandria database"}, "values": {"filled_shells": {"Zr 4d": {"electrons_per_atom": 2.8, "centre_eV": null, "lower_mark_eV": null, "upper_mark_eV": -1.0}, "As 4s": {"electrons_per_atom": 1.5, "centre_eV": -12.04, "lower_mark_eV": -12.4, "upper_mark_eV": -10.4}, "As 4p": {"electrons_per_atom": 3.9, "centre_eV": -4.05, "lower_mark_eV": -5.7, "upper_mark_eV": -2.1}, "S 3p": {"electrons_per_atom": 4.5, "centre_eV": -3.69, "lower_mark_eV": -5.1, "upper_mark_eV": -2.2}}, "states_at_the_fermi_level_per_eV_per_atom": 0.42, "mean_states_per_eV_per_atom_in_ranges_from_the_fermi_level": {"−1.5 to 0 eV": 0.16, "−0.3 to 0 eV": 0.32, "0 to 0.3 eV": 0.5, "0 to 1.5 eV": 0.68}, "shares_at_the_fermi_level_percent": {"Zr 4d": 74, "S 3p": 16, "As 4p": 5, "As 4s": 1, "the rest": 4}, "states_at_the_fermi_level_per_eV_per_atom_of_its_element": {"Zr 4d": 0.78, "As 4s": 0.013, "As 4p": 0.096, "S 3p": 0.17}}, "ground_state": {"method": "r²SCAN+rVV10", "program": "our DFT code", "energy_above_hull_meV_per_atom": 78, "magnetic_order": "none"}, "notes_on_the_results": {"notes": ["Part of Zr 4d lies far down, among the s bands, which pull its lower mark down to −9.6 eV, and can pull its centre too, which comes out at −4.01 eV, so neither is given as a value.", "Within 1.5 eV of the Fermi level the density of states, per eV and atom and averaged over about 0.1 eV, is highest (1.20) at +1.05 eV. Within 1.5 eV of the Fermi level it is lowest (0.024) at −1.00 eV."]}, "run_times": {"this_property": ["Our DFT code, r²SCAN+rVV10 single point with density of states (5 atoms, 11×11×11 k-mesh, 20×20×20 k-mesh for the density of states): 27 s on 16 vCPUs (Intel Xeon)."]}}